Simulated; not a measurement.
{"reaction": "[WOF₂(OH)(H₂O)₂] + e⁻ ⇌ [WF₂(OH)₃(H₂O)]⁻", "what": "Reduction of W(V) with 2 × fluoride, at a net charge of 0, to W(IV), with no proton", "ligand": {"name": "fluoride", "as_a_neutral_molecule": "HF", "SMILES_without_its_movable_protons,_and_with_its_donors_numbered": "[F-:1]"}, "about": "An equilibrium in water at 25 °C and infinite dilution, of the sort that decides what wet etches, cleans and polishes dissolve and keep in solution. A complex here has one central atom, and is given in its lowest form found, with whatever number of bound waters that has. Ions and ligands are crossed to fill series, so many of these species would really precipitate, polymerise or react further, or form too slowly to be seen, and none of that is considered.", "series": ["Reduction of M(V) with 2 × fluoride, at a net charge of 0, to M(IV), with no proton", "Reduction of W(V) with 2 × L, at a net charge of 0, to W(IV), with no proton", "Reduction of W(V) with n × fluoride, at a net charge of 0, to W(IV), with no proton", "Reduction of W(V) with 2 × fluoride, at a net charge of q, to W(IV), with no proton"], "method": {"solvent": "There are two models of the water, both inside a continuum. The fuller one gives each solute 12 explicit outer waters, beyond any that are bound to its centre. The other has no outer waters. The continuum has no hydrogen bonds, and hydrates small or highly charged ions too weakly, so without outer waters a reaction that neutralises charge is often too favourable by many powers of ten.", "structures": "The learned potential OrbMol-v2, with a cheap continuum and corrections from DFT, searched the number of bound waters, the donors, the protons' places, the shape and the conformation. The lowest forms were then relaxed in B3LYP-D4 by PySCF, in C-PCM water with SMD's radii, with def2-SVP on H to F, def2-TZVP on heavier atoms (less the main groups' f functions), and diffuse functions on N, chalcogens and halogens. They were ranked by their free energy in ωB97M-V, the main method, less 8 kJ/mol for each bound water, which is our estimate of its gain from outer waters. The lowest was given outer waters, as were any close second and any likely form with one or two more bound waters, which may last only among outer ones. The lowest of those was then taken, by that method and the potential's vibrations, or by DFT's own where those were in doubt. It's used in every method. The model with no outer waters uses the form from which that cluster was begun, which needn't be its own lowest. Except under its clusters, a species is described below as it is with no outer waters.", "outer_waters": "The learned potential searched about 250 arrangements of the outer waters on that form, and B3LYP-D4 relaxed the whole of the likeliest cluster in which the solute keeps its protons and ligands. Its vibrations are from one-sided differences of DFT's forces, less the potential's estimate of their anharmonic error. A solute X has the chemical potential of X(H₂O)₁₂, less that of (H₂O)₁₂ at a twelfth of the liquid's concentration. One minimum so stands for the liquid's many arrangements. Bound waters may come off as it relaxes, which leaves more than 12 outer ones, and those further ones are subtracted at water's own chemical potential. The solute's conformation isn't searched again among the waters, so it may keep an inner hydrogen bond that they would really open. A free ligand, or an ion with only water's ligands, usually has the mean of two or three independent searches. Any CCSD(T) value with outer waters is ωB97M-V's, plus what CCSD(T) changes in the reaction without them, in which each proton is for this counted as H₃O⁺ less H₂O. There is none if a species has another form among the waters.", "free_energies": "All methods share the terms for nuclear motion: a rigid rotor with B3LYP-D4's unscaled harmonic vibrations, from differences of its forces, with Grimme's free-rotor entropy for modes under about 100 cm⁻¹. Small imaginary wavenumbers, which waters' nearly free turns often give, count as real. The terms include the spin's multiplicity and the symmetry number, which for a complex and its clusters is that of its donors on the nearest ideal polyhedron, halved if it's chiral and its ligand isn't. A linear complex has the whole molecule's, if that is larger. Other forms, conformers and orbital degeneracy aren't counted. Solutes are at 1 mol/L, and water is the pure liquid.", "stand_ins": "So it searched again, with a closed-shell element standing in for the centre, for the outer waters of [WOF₂(OH)(H₂O)₂], and for the forms and outer waters of [WF₂(OH)₃(H₂O)]⁻. DFT relaxed both results with the real element, and the second was taken if it was clearly lower or a new form.", "energies": "Final energies are single points by PySCF, in the def2-TZVPD basis with density fitting, in SMD's continuum of water at 25 °C, with SMD18's radii for Br and I and at least 2 Å for each metal. Elements past Kr have def2's scalar-relativistic core potentials, and there is no other relativity, no spin–orbit coupling and no counterpoise correction. The second continuum is C-PCM, with 1.2 times the van der Waals radii (1.32 Å for H, and at least 2.4 Å for metals) and no surface tensions. The values in a vacuum are on the same structures. There most ions with two or more negative charges don't bind their last electrons, which only the basis holds in. Open shells are unrestricted. Several fillings of the centre's open shell were tried where its levels lie close.", "water": "With outer waters, a water molecule's chemical potential is the step from (H₂O)₁₂ to (H₂O)₁₃, by the means of about 16 searches of each. Without them, it's that of one molecule in the continuum, at 55.34 mol/L.", "protons": "With outer waters, the proton's chemical potential is calculated, as the step from (H₂O)₁₂ to H⁺(H₂O)₁₂. Without them it isn't calculated: its hydration free energy is −1112.5 kJ/mol, which Tissandier and colleagues derived from measurements (as given by Kelly, Cramer and Truhlar, J. Phys. Chem. B 111, 408).", "electrons": "The electron is at the standard hydrogen electrode, with H₂ gas at 1 bar calculated in the same method.", "properties": "Charges, spins and Wiberg's bond orders are of ωB97M-V's orbitals in SMD, in intrinsic atomic orbitals that are built on the free atoms' Hartree–Fock orbitals. The frontier levels are that calculation's too, where the lowest empty one is often a diffuse state, and the dipole is about the centre of mass.", "tests": "Of 464 species that were searched again with twice the starts, 13 came out over 14 kJ/mol lower with outer waters, which is 2.5 powers of ten in a constant, and 13 as much higher. The largest fall was 25 kJ/mol. Of 925 searches of outer waters on ions that had several, 1 ended over 25 kJ/mol above their middle one, or the lower of two. Such a stray is left out, but wouldn't be noticed in a complex with a ligand, which nearly always has only one. In 189 reactions with no outer waters, ωB97M-V/def2-QZVPPD was 2.9 kJ/mol from the main method on average (4.2% of their free energies' mean size). In 189 reactions with no outer waters, ωB97M-V by Psi4 was 0.9 kJ/mol from the main method on average (1.3% of their free energies' mean size).", "runs": "The runs below include those on rival forms, whose warnings needn't apply to the forms that are used."}, "results": [{"model": "with 12 outer waters", "equation": "[WOF₂(OH)(H₂O)₂] + e⁻ ⇌ [WF₂(OH)₃(H₂O)]⁻", "known_error": "Against 76 potentials that were measured, or follow from measured constants, ωB97M-V's values with 12 outer waters were 0.20 V off on average (34% of their mean size), with a mean error of +0.12. The other methods' average misses were: PBE0-D3(BJ) 0.19, r²SCAN-D4 0.31, CCSD(T) 0.08 (on 12). Between like-charged cases that differ only in the ion or the ligand, the 104 changes were off by 35% of their measured mean size, and 96% of the 83 of 0.2 V or more had the right sign. Within one oxidation state, the 46 changes were off by 14% of their measured mean size, and 100% of the 35 of 0.2 V or more had the right sign. The check of ωB97M-V, whose marks were 0.3 V, 50% and 85%, was passed. For the 5 with this case's charges, the mean error was +0.05, with a standard deviation of 0.33. Too few have this ion or this ligand to give an error for those.", "scatter": "Independent searches of one solute's outer waters scatter by about 6 kJ/mol, which here is a standard deviation of about 0.08 in the value.", "standard potential against the hydrogen electrode, in V": {"ωB97M-V": -1.06, "PBE0-D3(BJ)": -1.13, "r²SCAN-D4": -1.29}, "agreement": "The 3 methods agree in sign, and span 0.23, or 22% of ωB97M-V's value. They share the structures and the model of the water, whose errors aren't in that spread."}, {"model": "with no outer waters", "equation": "[WOF₂(OH)(H₂O)₂] + e⁻ ⇌ [WF₂(OH)₃(H₂O)]⁻", "known_error": "Against 76 potentials that were measured, or follow from measured constants, ωB97M-V's values with no outer waters were 0.47 V off on average (83% of their mean size), with a mean error of +0.43. The other methods' average misses were: PBE0-D3(BJ) 0.36, r²SCAN-D4 0.27, LC-ωPBE-D3(BJ) 0.44, CCSD(T) 0.29 (on 12). Between like-charged cases that differ only in the ion or the ligand, the 104 changes were off by 29% of their measured mean size, and 99% of the 83 of 0.2 V or more had the right sign. Within one oxidation state, the 46 changes were off by 18% of their measured mean size, and 100% of the 35 of 0.2 V or more had the right sign. The check of ωB97M-V, whose marks were 0.3 V, 50% and 85%, was missed. For the 5 with this case's charges, the mean error was +0.32, with a standard deviation of 0.23. Too few have this ion or this ligand to give an error for those.", "standard potential against the hydrogen electrode, in V": {"ωB97M-V": -0.95, "PBE0-D3(BJ)": -1.17, "r²SCAN-D4": -1.32, "LC-ωPBE-D3(BJ)": -1.06}, "agreement": "The 4 methods agree in sign, and span 0.37, or 39% of ωB97M-V's value. They share the structures and the model of the water, whose errors aren't in that spread.", "in_another_continuum": {"ωB97M-V in C-PCM": -0.85}}], "free_energy's_parts_kJ_per_mol, with H₂ as the reductant": {"ωB97M-V energy in a vacuum": 1355.0, "ωB97M-V SMD solvation": -126.8, "the protons' cited hydration": -1112.5, "B3LYP-D4 nuclear motion, with spin and symmetry": -23.6, "total with no outer waters": 92.1, "ωB97M-V change to the model with outer waters": 10.0, "total with 12 outer waters": 102.1}, "second_search": {"about": "The species were searched again, with twice the starts and other random numbers, and their outer waters once more. The record's other values are the first search's.", "equation": "[WOF₂(OH)(H₂O)₂] + e⁻ ⇌ [WF₂(OH)₃(H₂O)]⁻", "ωB97M-V's standard potential against the hydrogen electrode, in V": {"with 12 outer waters": -1.02, "with no outer waters": -0.98}, "ωB97M-V_free_energy_above_the_first_search's_form_with_no_outer_waters_kJ_per_mol": {"[WOF₂(OH)(H₂O)₂]": -3.1, "[WF₂(OH)₃(H₂O)]⁻": -0.3}}, "species": [{"species": "[WOF₂(OH)(H₂O)₂]", "spin": "doublet", "spins_tried": ["doublet"], "ωB97M-V_⟨S²⟩": 0.754, "coordination_number": 6, "shape": "distorted octahedral", "opposite_each_other": ["F and H₂O", "F and OH", "H₂O and O"], "bonds_to_the_centre": [{"donor": "F", "B3LYP-D4_lengths_Å": [1.943, 1.978], "ωB97M-V_bond_orders": [0.61, 0.54]}, {"donor": "O", "B3LYP-D4_lengths_Å": [1.715], "ωB97M-V_bond_orders": [1.82]}, {"donor": "OH", "B3LYP-D4_lengths_Å": [1.958], "ωB97M-V_bond_orders": [0.74]}, {"donor": "H₂O", "B3LYP-D4_lengths_Å": [2.14, 2.349], "ωB97M-V_bond_orders": [0.37, 0.2]}], "ωB97M-V_charges_e": {"W": 1.99, "F, on average": -0.6, "H₂O, on average": 0.18, "OH": -0.48, "O": -0.67}, "ωB97M-V_spin_on_the_centre": 0.94, "most_positive_proton": {"on": "O", "ωB97M-V_charge_e": 0.454, "B3LYP-D4_bond_length_Å": 0.974}, "ωB97M-V_levels_eV": {"highest filled": -7.973, "lowest empty": 0.634}, "ωB97M-V_dipole_D": 15.98, "ωB97M-V_SMD_solvation_energy_kJ_per_mol": -199.3, "B3LYP-D4_zero_point_energy_kJ_per_mol": 183.9, "symmetry_number": 0.5, "searched": {"relaxations by the learned potential": 132, "constitutions ranked by DFT": 7, "forms that DFT began to relax": 7}, "other_forms": [{"form": "[WOF₂(OH)(H₂O)]", "spin": "doublet", "shape": "trigonal bipyramidal", "donors": {"F": 2, "H₂O": 1, "OH": 1, "O": 1}, "free_energy_above_it_with_no_outer_waters_kJ_per_mol": {"ωB97M-V": 7.6, "PBE0-D3(BJ)": 1.8, "r²SCAN-D4": 7.4, "LC-ωPBE-D3(BJ)": 4.8}}], "B3LYP-D4_harmonic_wavenumbers_cm⁻¹": "100 133 149 159 176 185 195 219 236 258 266 269 343 346 368 436 513 552 580 604 716 968 971 1573 1612 3707 3748 3766 3778 3826", "B3LYP-D4_atoms_Å": "W 0.000 0.000 0.000; F 0.646 0.568 1.743; F -1.839 0.111 0.720; O -0.868 -0.047 -1.956; O 1.641 0.754 -0.757; O -0.624 2.256 -0.194; O 0.297 -1.688 0.071; H -0.418 0.398 -2.697; H -1.824 0.102 -2.065; H 1.697 0.845 -1.722; H -1.569 2.463 -0.282; H -0.163 2.792 -0.860", "its_clusters_with_outer_waters": [{"hydrogen_bonds_given_to_the_outer_waters": 5, "hydrogen_bonds_taken_from_them": 4, "ωB97M-V_charge_on_them_e": 0.25, "B3LYP-D4_bonds_to_the_centre_Å": {"F": [1.95, 1.984], "O": [1.734], "OH": [1.96], "H₂O": [2.102, 2.286]}, "ωB97M-V_chemical_potential_less_that_with_no_outer_waters_kJ_per_mol": -16.1}], "the_first_cluster's_B3LYP-D4_atoms_Å": "W 0.000 0.000 0.000; F 0.556 0.285 1.848; F -1.855 0.266 0.651; O -0.641 0.235 -1.988; O 1.835 0.471 -0.501; O -0.320 2.263 -0.074; O -0.019 -1.730 -0.115; H -0.164 0.836 -2.638; H -1.628 0.283 -2.150; H 2.114 0.348 -1.441; H -1.261 2.479 -0.328; H 0.250 2.773 -0.710; O -2.864 -2.307 -1.005; H -1.929 -2.248 -0.733; H -2.894 -3.049 -1.628; O 5.533 0.995 2.030; H 4.748 1.427 1.612; H 6.058 0.669 1.284; O 0.676 1.782 -3.644; H 0.889 2.574 -3.086; H 0.208 2.110 -4.427; O -2.859 2.688 -0.870; H -3.091 1.837 -1.299; H -2.942 3.354 -1.570; O 2.583 -0.180 -3.093; H 2.088 -1.028 -3.020; H 1.956 0.452 -3.501; O 3.315 2.192 0.948; H 3.509 2.940 0.341; H 2.798 1.543 0.401; O 1.230 -2.580 -2.583; H 0.518 -2.781 -3.210; H 0.770 -2.360 -1.748; O -3.270 0.159 -2.138; H -3.683 0.083 -3.012; H -3.267 -0.754 -1.753; O 1.142 3.528 2.077; H 0.456 3.187 1.470; H 1.942 3.019 1.802; O 1.118 3.729 -1.836; H 0.652 4.562 -2.006; H 2.013 3.990 -1.496; O 3.442 4.462 -0.663; H 4.173 4.904 -1.121; H 3.065 5.121 -0.023; O 2.142 5.923 1.214; H 1.442 6.483 0.846; H 1.680 5.114 1.554"}, {"species": "[WF₂(OH)₃(H₂O)]⁻", "spin": "triplet", "spins_tried": ["triplet", "singlet"], "ωB97M-V_⟨S²⟩": 2.006, "coordination_number": 6, "shape": "octahedral", "opposite_each_other": ["F and F", "H₂O and OH", "OH and OH"], "bonds_to_the_centre": [{"donor": "F", "B3LYP-D4_lengths_Å": [2.043, 2.045], "ωB97M-V_bond_orders": [0.47, 0.47]}, {"donor": "OH", "B3LYP-D4_lengths_Å": [1.949, 1.991, 1.992], "ωB97M-V_bond_orders": [0.82, 0.7, 0.7]}, {"donor": "H₂O", "B3LYP-D4_lengths_Å": [2.312], "ωB97M-V_bond_orders": [0.24]}], "ωB97M-V_charges_e": {"W": 1.78, "F, on average": -0.7, "OH, on average": -0.51, "H₂O": 0.15}, "ωB97M-V_spin_on_the_centre": 1.83, "most_positive_proton": {"on": "O", "ωB97M-V_charge_e": 0.432, "B3LYP-D4_bond_length_Å": 0.972}, "ωB97M-V_levels_eV": {"highest filled": -6.726, "lowest empty": 0.799}, "ωB97M-V_dipole_D": 6.97, "ωB97M-V_SMD_solvation_energy_kJ_per_mol": -326.1, "B3LYP-D4_zero_point_energy_kJ_per_mol": 175.4, "symmetry_number": 2, "searched": {"relaxations by the learned potential": 528, "constitutions ranked by DFT": 33, "forms that DFT began to relax": 26}, "other_forms": [{"form": "[WF₂(OH)₃]⁻", "spin": "triplet", "shape": "trigonal bipyramidal", "donors": {"F": 2, "OH": 3}, "free_energy_above_it_with_no_outer_waters_kJ_per_mol": {"ωB97M-V": 0.5, "PBE0-D3(BJ)": -6.8, "r²SCAN-D4": -1.0, "LC-ωPBE-D3(BJ)": -2.2}}, {"form": "[WOF₂(OH)]⁻", "spin": "singlet", "shape": "square planar", "donors": {"F": 2, "OH": 1, "O": 1}, "free_energy_above_it_with_no_outer_waters_kJ_per_mol": {"ωB97M-V": 27.2, "PBE0-D3(BJ)": 24.9, "r²SCAN-D4": 21.4, "LC-ωPBE-D3(BJ)": 52.8}}], "B3LYP-D4_harmonic_wavenumbers_cm⁻¹": "86 107 127 144 152 158 186 188 193 228 284 343 402 432 440 449 478 514 561 604 624 744 747 797 1554 3732 3742 3747 3748 3820", "B3LYP-D4_atoms_Å": "W 0.000 0.000 0.000; F 1.747 1.042 0.196; F -1.749 -1.040 -0.204; O 1.019 -1.604 -0.595; O -0.056 -0.253 1.931; O -1.021 1.693 -0.228; O 0.154 0.341 -2.281; H 0.192 -0.482 -2.797; H -1.971 1.570 -0.384; H -0.577 0.860 -2.656; H 1.971 -1.457 -0.720; H -0.811 -0.780 2.245", "its_clusters_with_outer_waters": [{"hydrogen_bonds_given_to_the_outer_waters": 4, "hydrogen_bonds_taken_from_them": 7, "ωB97M-V_charge_on_them_e": -0.22, "B3LYP-D4_bonds_to_the_centre_Å": {"F": [2.015, 2.1], "OH": [1.956, 1.979, 2.022], "H₂O": [2.247]}, "ωB97M-V_chemical_potential_less_that_with_no_outer_waters_kJ_per_mol": -13.1}], "the_first_cluster's_B3LYP-D4_atoms_Å": "W 0.000 0.000 0.000; F 1.772 0.959 0.034; F -1.850 -0.990 0.088; O 0.877 -1.688 -0.686; O 0.218 -0.269 1.925; O -0.890 1.766 -0.076; O -0.195 0.195 -2.230; H -0.316 -0.658 -2.701; H -1.869 1.754 -0.127; H -0.768 0.867 -2.682; H 1.735 -1.482 -1.119; H -0.510 -0.750 2.353; O 2.379 -1.872 2.709; H 1.686 -1.214 2.479; H 2.091 -2.659 2.204; O -1.742 1.952 -3.591; H -1.580 1.839 -4.540; H -2.614 1.511 -3.420; O 0.309 3.294 -2.007; H -0.341 3.111 -2.710; H -0.082 2.803 -1.239; O -1.653 -3.219 1.712; H -0.731 -3.494 1.517; H -1.783 -2.432 1.145; O -3.687 1.093 -0.121; H -3.899 1.009 -1.076; H -3.215 0.261 0.079; O 2.569 1.894 -2.904; H 1.761 2.358 -2.571; H 2.533 1.996 -3.866; O -3.950 0.561 -2.872; H -4.773 0.505 -3.381; H -3.641 -0.376 -2.737; O 3.106 -0.732 -2.167; H 2.871 0.193 -2.428; H 3.357 -1.179 -2.988; O -3.005 -1.881 -2.198; H -2.649 -1.601 -1.325; H -2.199 -2.173 -2.670; O 1.041 -3.735 1.021; H 1.301 -4.548 0.562; H 1.013 -3.024 0.321; O -0.369 -2.483 -2.940; H 0.250 -2.857 -3.583; H 0.127 -2.410 -2.082; O 4.857 -0.952 -0.033; H 4.273 -0.853 -0.820; H 5.747 -0.762 -0.364"}], "run_times": ["a search by a learned potential (OrbMol-v2, with a cheap continuum), with single points and forces by B3LYP-D4 in C-PCM water in PySCF, 3 runs (12 atoms): 157 to 220 s each on 8 vCPUs (AMD EPYC, Intel Xeon).", "relaxation of the likeliest forms by B3LYP-D4 in C-PCM water, in PySCF, 10 runs (12 atoms): 230 to 641 s each on 8 vCPUs (AMD EPYC, Intel Xeon).", "a search by a learned potential (OrbMol-v2, with a cheap continuum), with single points by B3LYP-D4 in C-PCM water in PySCF (3 atoms): 18 s on 8 vCPUs (AMD EPYC).", "relaxation of the likeliest forms by B3LYP-D4 in C-PCM water, in PySCF (3 atoms): 17 s on 4 vCPUs (AMD EPYC).", "vibrations by B3LYP-D4 in C-PCM water, in PySCF, 8 runs (2 to 9 atoms): 5 to 281 s each on 4 vCPUs (AMD EPYC, Intel Xeon).", "def2-TZVPD single points in PySCF, in four functionals in SMD water, and in ωB97M-V also in C-PCM and a vacuum, 28 runs (2 to 12 atoms): 5 to 468 s each on 4 vCPUs (AMD EPYC, Intel Xeon).", "vibrations by B3LYP-D4 in C-PCM water, in PySCF, 4 runs (12 atoms): 149 to 188 s each on 16 vCPUs (AMD EPYC).", "a search of outer waters by a learned potential (OrbMol-v2, with a cheap continuum), 4 runs (48 atoms): 706 to 863 s each on 32 vCPUs (AMD EPYC).", "relaxation with outer waters by B3LYP-D4 in C-PCM water, in PySCF, 8 runs (48 atoms): 849 to 2,075 s each on 16 vCPUs (AMD EPYC, Intel Xeon).", "a search of outer waters by a learned potential (OrbMol-v2, with a cheap continuum), with a closed-shell stand-in for the centre, 4 runs (48 atoms): 669 to 1,204 s each on 32 vCPUs (AMD EPYC, Intel Xeon).", "vibrations with outer waters by B3LYP-D4 in C-PCM water, in PySCF, 8 runs (48 atoms): 1,960 to 2,871 s each on 32 vCPUs (AMD EPYC, Intel Xeon).", "def2-TZVPD single points in PySCF, in three functionals in SMD water, 4 runs (48 atoms): 1,143 to 1,471 s each on 16 vCPUs (AMD EPYC, Intel Xeon).", "a search by a learned potential (OrbMol-v2, with a cheap continuum and a closed-shell stand-in for the centre), with single points and forces by B3LYP-D4 in C-PCM water in PySCF, 2 runs (12 atoms): 220 to 237 s each on 8 vCPUs (AMD EPYC, Intel Xeon).", "a search by a learned potential (OrbMol-v2, with a cheap continuum), with single points and forces by B3LYP-D4 in C-PCM water in PySCF, 3 runs (12 to 15 atoms): 145 to 165 s each on 16 vCPUs (AMD EPYC, Intel Xeon).", "a search by a learned potential (OrbMol-v2, with a cheap continuum and a closed-shell stand-in for the centre), with single points and forces by B3LYP-D4 in C-PCM water in PySCF, 2 runs (12 atoms): 150 to 183 s each on 16 vCPUs (AMD EPYC).", "relaxation by B3LYP-D4 in C-PCM water, in PySCF (2 atoms): 17 s on 4 vCPUs (AMD EPYC)."]}